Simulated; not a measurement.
{"material": "ZnO with Na on 25% of the cation sites and B on 25% of the cation sites, stress-free", "series": ["ZnO with n Na on cation sites and n B on cation sites, in a cell of 48 formula units, stress-free: the number n changes", "ZnO with 12 Na on cation sites and 12 X on cation sites, in a cell of 48 formula units, stress-free: the element X changes"], "method": "Plane-wave PAW DFT in our DFT code, with static nuclei, in a neutral periodic cell of 48 formula units, Zn24Na12B12O48. Structures were searched with the learned potential PET-MAD, which also proposed the steps, and relaxed on r²SCAN+rVV10's forces at the k-point (¼, ¼, ¼). Values in r²SCAN, PBEsol and LDA are each relaxed again in that functional, on its own lattice, and HSE06's are single points on the r²SCAN+rVV10 structures. Energies, gaps and charges are taken on four k-points that include Γ, after a search for lower electronic states, which also tries spin in the main method, and in the others if the gap is narrow. A gap is between the last filled and the first empty level there, a defect's included. The smooth cutoff is centred at 570 eV, or 510 eV in HSE06. The cell's size and c/a are free, and it keeps its hexagonal shape. The cations are in one fixed quasi-random arrangement. Coordinations are Hoppe's effective ones, with their weighted bond lengths. The dopants' and vacancies' sites aren't searched again in the reversed state, so it can differ in energy.", "known_errors": ["The checks against measurements give mean differences, for r²SCAN+rVV10 unless another method is named. Our marks were set beforehand. A value's is in brackets, and changes between compositions or stresses have to be within 50% of their size, with 80% going the right way.", "The polarisation, against the remanent one of AlScN, AlBN, AlYN, AlGdN, GaScN and ZnMgO films: 7% off on 15 values (mark 10%); the changes are 37% off; 6 of 6 go the right way. This met our marks.", "The steepest slope of a uniform reversal's energy against its polarisation, in stress-free cells, against alloy films' coercive fields: 4.0 times as large on 9 values (mark 50%). This missed our marks. In clamped AlScN it's 6 times. Films switch by nuclei and moving walls.", "That slope's relative changes, against those of coercive fields: the changes are 39% off; 12 of 14 go the right way. This met our marks.", "Barriers have no measured values. Other dopants weren't checked, nor the effects of vacancies.", "VASP's r²SCAN+rVV10 differs by 1% on 6 barriers (of 228 meV per formula unit on average).", "In undoped crystals, on 24 barriers (of 409 meV per formula unit on average), the differences from the RPA are 3% for r²SCAN+rVV10, 4% for r²SCAN, 8% for PBEsol, 4% for LDA and 2% for HSE06.", "The free path is searched twice, the second time harder, and the lower sound one is kept. ", "Our DFT code warns that the Berry phases' mesh is coarse, but 2×2×4 k-points changed 7 polarisations by 0.2% at most.", "Another quasi-random arrangement of the dopants changed 12 uniform barriers by 4% on average, and 19 meV per formula unit at most."], "doubts": ["Some of these results are doubtful; see the notes after them."], "starting_state": {"r²SCAN+rVV10": {"a_A": 3.176, "c_A": 5.121, "c_over_a": 1.612, "mean_u": 0.3793, "least_and_most_buckling_of_a_column_A": [0.28, 1.04], "volume_per_cation_site_A3": 22.37, "by_element": {"Zn": {"coordination": 3.7, "bond_A": 1.96, "bader_charge_e": 1.3}, "Na": {"coordination": 4.2, "bond_A": 2.245, "bader_charge_e": 0.86}, "B": {"coordination": 3.0, "bond_A": 1.392, "bader_charge_e": 2.41}, "O": {"coordination": 1.8, "bond_A": 1.553, "bader_charge_e": -1.47}}}, "gap_eV": {"r²SCAN+rVV10": 1.93, "HSE06": 3.21}}, "uniform_reversal": {"by the layered hexagonal structure": {"motion": "Each buckled layer flattens, and buckles the other way.", "no_band_to_a_reversed_state": "In r²SCAN+rVV10 the reversed state had 2 of its 24 columns turn back. It ended with a mean buckling of 0.52 Å the reversed way, 1 column flat, and its atoms 0.50 Å rms sideways from their sites."}}, "notes_on_the_results": {"doubts": ["In r²SCAN, the wurtzite phase stayed polar, but distorted past our own limit of 0.40 Å rms. It ended with a mean buckling of 0.64 Å, 0 columns flat, and its atoms 0.42 Å rms sideways from their sites.", "In PBEsol, the wurtzite phase stayed polar, but distorted past our own limit of 0.40 Å rms. It ended with a mean buckling of 0.64 Å, 0 columns flat, and its atoms 0.41 Å rms sideways from their sites."]}, "run_times": ["one route's r²SCAN+rVV10 relaxations and elastic bands in our DFT code, with starts and steps from PET-MAD (96 atoms): 783 s on 8 vCPUs (AMD EPYC 9755).", "r²SCAN+rVV10 single points in our DFT code, with a search for lower electronic states and Bader charges (96 atoms): 325 s on 8 vCPUs (AMD EPYC 9755).", "the phases, bands and saddle relaxed again in r²SCAN, in our DFT code, with steps from PET-MAD (96 atoms): 73 s on 8 vCPUs (AMD EPYC).", "the phases, bands and saddle relaxed again in PBEsol, in our DFT code, with steps from PET-MAD (96 atoms): 289 s on 8 vCPUs (Intel Xeon).", "the phases, bands and saddle relaxed again in LDA, in our DFT code, with steps from PET-MAD (96 atoms): 37 s on 8 vCPUs (AMD EPYC).", "LDA single points in our DFT code, with a search for lower electronic states (96 atoms): 21 s on 8 vCPUs (AMD EPYC 9755).", "HSE06 single points in our DFT code, with a search for lower electronic states (96 atoms): 13 s on one H100."]}